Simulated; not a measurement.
{"formula": "Ba2Si", "space_group": "Pnma", "property": "point defect", "of": {"defect": "Ba vacancy", "site": ["Ba", "4c", 0.0189, 0.25, 0.1715]}, "method": {"name": "HSE06 supercell at one k-point, with the atoms held where r²SCAN left them after a search in PBEsol, and corrected for its size", "program": "VASP 6.6.1, with our DFT code for the band gap and the permittivities, our DFT code for the step to the valence-band top, and pydefect 0.10.1 for the correction", "known_error": "This sort of defect wasn't checked systematically, but donors' levels deeper than 0.1 eV were 0.3 eV from measured ones on average, and anion vacancies' 0.5 eV. Any check of this hybrid's levels against measurement, here or in the notes, used r²SCAN's step from the supercell's highest filled level to the valence-band top. None was repeated with the hybrid's own step, which is used here. That step is calculated in our DFT code, and is taken to be the same in VASP."}, "notes": ["A shallow level's depth isn't the hybrid's own, since the model takes its mass and permittivity from the study in r²SCAN."], "caution": "Some of these results are doubtful; see the notes after them.", "structure": {"cell": {"a": 8.465, "b": 5.411, "c": 10.121}, "sites": [["Ba", "4c", 0.0189, 0.25, 0.1715], ["Ba", "4c", 0.1464, 0.25, 0.5835], ["Si", "4c", 0.2492, 0.25, 0.9003]], "relaxed_in": "r²SCAN", "starting_structure": "a calculated one from the Materials Project"}, "values": {"host_band_gap_eV": 0.3, "stable_charges": [0, -1, -2], "transition_levels": [{"charges": "0/-1", "above_valence_band_eV": 0.0, "below_conduction_band_eV": 0.3, "kind": "shallow acceptor"}, {"charges": "-1/-2", "above_valence_band_eV": 0.02, "below_conduction_band_eV": 0.28, "kind": "shallow acceptor"}]}, "ground_state": {"method": "r²SCAN", "program": "our DFT code", "energy_above_hull_meV_per_atom": 0, "magnetic_order": "none"}, "notes_on_the_results": {"notes": ["Charges from +2 to −2 were calculated, in a supercell of 48 atoms whose images lie 13.2 Å apart. There, at one mean-value k-point, away from Γ, VASP relaxed 16 defect structures with PBEsol, and then, with r²SCAN, the best at each charge that the defect held. A relaxation stops, often at its first step in the second functional, once it is predicted to gain under 4 meV more in the first or 8 meV in the second, and that gain is counted. One that runs out of steps may have up to 50 meV left. The size correction (after Kumagai and Oba) uses a static permittivity of 26 to 39 by axis, from our DFT code's perturbation theory with r²SCAN. That functional gives this crystal a direct gap of only 0.16 eV, so the permittivity is a rough one, from a coarse k-mesh that avoids the points of high symmetry. Of two sites it is on the one that is lowest at a charge of −2, by 0.08 eV in PBEsol. Its other charges were started only there, and on another site its levels may differ.", "VASP then ran HSE06 on five of the defect's structures and on the perfect cell, with the atoms held. Those are the states that were stable in r²SCAN or might become so, and the hybrid hasn't tested any other charge. The valence-band top is the perfect cell's highest level, moved by HSE06's own step from its k-point to the true top, and the gap of 0.3 eV is HSE06's by our DFT code. The step from the perfect cell's highest filled level to the valence-band top is 0.38 eV, by two HSE06 runs in our DFT code on r²SCAN's structures: the perfect supercell at its one k-point, and the crystal's own cell on a k-mesh. Having only one k-point shifts that level, usually downwards through the exact exchange, and counting the step from it cancels that error.", "As the Fermi level rises through the gap, the defect's charge goes from 0 to −1, then −2. (0/−1) is shallow: no deeper state of its hole was found, and a hydrogen-like model with a calculated band mass of 0.41 free-electron masses binds it by under 0.01 eV. (−1/−2) is shallow: no deeper state of its hole was found, and a hydrogen-like model with a calculated band mass of 0.41 free-electron masses binds it by roughly 0.021 eV. No positive state was found to be stable in the gap (though the crossing (+2/−2) lies only 0.02 eV inside the valence band).", "At a charge of −2, its 5 nearest Si (at first 3.37 to 4.07 Å away) move about 0.25 Å outwards, and its 5 nearest Ba (at first 3.93 to 4.07 Å away) move about 0.3 Å inwards.", "In HSE06 some of the charge is in a band at a charge of −1, so that state is left out.", "At a charge of +2 and 0 at least one starting structure didn't settle, or rearranged the whole cell, and is left out. At a charge of 0 or above, the vacancy's holes can bond the anions around it in many ways. So further starting structures brought those anions together, or moved one towards the empty site. The most promising new structures, if any, were also relaxed in r²SCAN, and count where it finds them clearly lower. A still lower one isn't ruled out.", "These further numbers aren't settled. A state at a charge of −1 isn't counted, since some of the charge is in a band. If it is counted, then by HSE06's own states, at +2, +1, 0, −1 and −2, (−1/−2) lies 0.12 eV inside the valence band. The energy of so spread a hole depends on the cell. At its one k-point, the perfect crystal's highest filled level lies 0.38 eV below the valence-band top, and the hole gains up to 0.07 eV by exchange with itself.", "The remaining notes are on the crystal's structure and ground state.", "In r²SCAN, a gap as narrow as this crystal's is often half the real one, or less."]}, "run_times": {"this_property": ["Our DFT code, r²SCAN single point, 2 runs (12 atoms): 10 s (24 k-points) and 18 s (90 k-points) on 4 vCPUs (Intel Xeon).", "Our DFT code, HSE06 single point with band energies, 2 runs (12 atoms, 32 k-points): 69 s (bands at 2 k-points) and 92 s (bands at 4 k-points) on 32 vCPUs (Intel Xeon).", "Our DFT code, r²SCAN single point with band energies (12 atoms, 54 k-points, bands at 4 k-points): 15 s on 4 vCPUs (Intel Xeon).", "Our DFT code, r²SCAN DFPT permittivity and Born charges with their ground state (12 atoms, 24 k-points): 3.1 min on 16 vCPUs (Intel Xeon).", "Our DFT code, r²SCAN DFPT Γ-point phonons with their ground state (12 atoms, 24 k-points): 5.2 min on 16 vCPUs (Intel Xeon).", "pydefect, finite-size charge corrections, 17 runs: 2 s each on 4 vCPUs, summing to 34 s.", "Our DFT code, HSE06 single point of the perfect supercell for the step to the valence-band top (48 atoms, 1 k-point): 48 s on 16 vCPUs (Intel Xeon).", "Our DFT code, HSE06 single point with band edges for the step to the valence-band top (12 atoms, 45 k-points): 67 s on 16 vCPUs (Intel Xeon).", "Its runs, timed or not, include those on the perfect crystal, and the semilocal search for the defect's structures."]}}